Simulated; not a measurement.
{"formula": "Sr4AlNbO8", "space_group": "P2_1/c", "property": "surface energy and band edges", "of": {"face": "(1 0 2)", "termination": "O, with Nb at 0.50 Å beneath it as cut"}, "method": {"name": "r²SCAN on a slab, with HSE06 for the band edges that are marked so", "program": "dft", "known_error": "In our tests on ten faces, ionisation energies were on average 0.4 eV off in HSE06 and 0.8 in r²SCAN, and up to 1.1 and 1.7 too low (MgO), and seven faces' affinities 0.3 and 0.4 eV off on average, and up to 0.9 and 1.2; the surface energy is untested."}, "notes": ["The band edges are the crystal's own, and leave out the face's states in the gap.", "The cut isn't flat, but goes round some atoms.", "The cut breaks 21.3 Sr–O (2.53 to 3.12 Å) and 5.3 Nb–O (2.05 to 2.12 Å) bonds per nm², for the two new faces together.", "The slab is bare and stoichiometric. A learned potential (PET-OMat) chose its cut and starting positions, from which r²SCAN relaxed it, with its middle held. A reconstruction may have been missed.", "The remaining notes are on the crystal's structure and ground state.", "In a wide-gap oxide of Ti, V, Nb, Ta, Mo or W, the gap in r²SCAN is typically 0 to 15% below the measured edge of absorption, by our tests."], "caution": "Some of these results are doubtful; see the notes after them.", "values": {"surface_energy_J_per_m2": 0.86, "ionisation_energy_eV": 5.49, "electron_affinity_eV": 1.92, "ionisation_energy_hse06_eV": 6.21, "electron_affinity_hse06_eV": 1.6, "gap_at_face_eV": 3.26, "filled_surface_states_above_valence_top_eV": 0.31, "tensile_surface_stress_averaged_over_directions_N_per_m": 0.9, "outer_atoms_move_out_from_slab_middle_A": {"O": 0.38}}, "structure": {"cell": {"a": 7.175, "b": 5.821, "c": 19.715, "beta": 97.55}, "sites": [["Sr", "4e", 0.0019, 0.2499, 0.3651], ["Sr", "4e", 0.2115, 0.2205, 0.5463], ["Sr", "4e", 0.3611, 0.7162, 0.7906], ["Sr", "4e", 0.4738, 0.7516, 0.0966], ["Al", "4e", 0.2321, 0.7163, 0.4428], ["Nb", "4e", 0.1609, 0.2406, 0.7111], ["O", "4e", 0.0026, 0.5108, 0.7442], ["O", "4e", 0.049, 0.7099, 0.8747], ["O", "4e", 0.1604, 0.699, 0.0219], ["O", "4e", 0.2526, 0.0844, 0.9431], ["O", "4e", 0.2885, 0.0333, 0.1617], ["O", "4e", 0.2964, 0.5097, 0.1786], ["O", "4e", 0.3212, 0.2239, 0.2948], ["O", "4e", 0.439, 0.6589, 0.9216]], "relaxed_in": "r²SCAN", "starting_structure": "a calculated one from the Materials Project", "slab": {"atoms": 168, "thickness_A": 16.3, "surface_cell": {"a": 5.82, "b": 25.86, "gamma": 90.0}}}, "ground_state": {"method": "r²SCAN", "program": "dft", "energy_above_hull_meV_per_atom": 5, "magnetic_order": "none"}, "notes_on_the_results": {"notes": ["Relaxing moves O atoms by up to 1.3 Å, so the values are of a face that has rearranged, and may no longer end as it was cut."]}, "run_times": {"this_property": ["The learned potential PET-OMat, first guess at the structure, which DFT may not use (56 atoms): 9 s on 4 vCPUs (Intel Xeon).", "The learned potential PET-OMat, screening and relaxations of candidate slabs, 4 runs: from 4.6 min (at most 128 atoms, 1 face) to 16 min (at most 128 atoms, 9 faces) on 16 vCPUs (AMD EPYC), summing to 39 min.", "r²SCAN relaxation in a fixed cell, 6 runs (cell with vacuum): from 29 s (56 atoms, 9 k-points, 7 steps) to 2.5 min (112 atoms, 9 k-points, 11 steps) on 16 vCPUs (AMD EPYC), summing to 7.3 min.", "r²SCAN single point, 16 runs: from 10 s (56 atoms, 20 k-points) to 6.3 min (224 atoms, 8 k-points, cell with vacuum) on 16 vCPUs (AMD EPYC), summing to 21 min.", "r²SCAN single point (224 atoms, 40 k-points, cell with vacuum): 32 min on 32 vCPUs (Intel Xeon).", "r²SCAN single point with band energies, 5 runs: from 9 s (56 atoms, 8 k-points, bands at 1 k-point) to 4.4 min (168 atoms, 8 k-points, bands at 13 k-points, cell with vacuum) on 16 vCPUs (AMD EPYC), summing to 12 min.", "HSE06 single point with band energies (56 atoms, 8 k-points, bands at 1 k-point): 34 s on 32 vCPUs (AMD EPYC).", "HSE06 single point, 3 runs (cell with vacuum): from 81 s (56 atoms, 6 k-points) to 4.5 min (112 atoms, 3 k-points) on 16 vCPUs (AMD EPYC), summing to 9.8 min.", "Together these used 41 vCPU-hours.", "These runs were for 4 cuts of its faces together."]}}